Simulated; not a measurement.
{"material": "amorphous SiO₂/largely crystalline HfO₂ with an oxide layer of 75% Ag and 25% Mg", "family": "dipole layers between amorphous silica and largely crystalline hafnia", "design": {"dopant": "Mg", "codopant": "Ag", "share": 75}, "added_cations_1e14_per_cm2": {"Ag": 5.44, "Mg": 1.81}, "method": "Learned potentials made this structure. NEP89 quenched the two films, and PET-MAD relaxed them, and then, with every mass set to 25 u, melted the middle of the stack at 5000 K, held it at 3200 K for 4.5 ps, cooled it to 1400 K in 9 ps and then to 100 K, and relaxed it. r²SCAN at 500 eV (PAW, Γ point, dipole correction) then relaxed it for up to 12 steps, towards 0.12 eV/Å. Atoms tagged 0 stayed where the potentials put them, and those tagged 2 moved as one body. The undoped stacks' and crystalline oxides' values were calculated beforehand in the DFT code, with the same PAW files. A threshold shift is the vacuum step of a blank, which is the same stack with a layer of HfO₂, less this stack's.", "check_against_measurements": "This method missed its check: for six elements, differences between mean shifts were 0.32 V off, where 0.25 was allowed and predicting no change gives 0.44. That supports a large change's direction, and not its size. The other quantities are unchecked. No measured shift was compared for Ag.", "limits": "There is no silicon channel, gate metal or fixed charge, and the layer was put at the interface by hand. The potentials have no explicit long-range electrostatics. PET-MAD's energies favour large dipoles more than r²SCAN's do, so it probably exaggerates differences between layers. The slab's free faces can set its gap. The melt's height is fixed by an assumed volume for each oxide, which the added thickness mostly repeats.", "note": "This is one small glass. Its step scatters from glass to glass by 0.6 to 1.2 V, depending on the layer, so only the mean of many is a prediction. A state's shares are as the DFT code divides it among the atoms, and another division would give other shares.", "zero_of_the_shifts": "The blank only adds HfO₂ to HfO₂, which should shift nothing, yet its vacuum step lies 0.26 ± 0.05 V from that of the stack with no layer, for an unknown cause. So the zero of these shifts is unsure by about that much, and those from the blank were mostly more negative than the measured ones.", "threshold_shift_of_all_cells_V": {"mean": -0.831, "standard_error": 0.078, "cells": 123, "mean_from_the_stack_with_no_layer": -0.569}, "r2SCAN": {"vacuum_step_hafnia_less_silica_eV": -0.793, "slab_gap_eV": 2.654, "highest_filled_state_shares": {"O": 0.51, "Si": 0.01, "Hf": 0.01, "Ag": 0.47, "Mg": 0.01}, "lowest_empty_state_shares": {"O": 0.41, "Si": 0.03, "Hf": 0.03, "Ag": 0.51, "Mg": 0.02}, "threshold_shift_V": -1.064, "largest_force_left_eV_per_angstrom": 0.095, "dopants": {"Ag": {"effective_coordination_number": 2.59, "oxygen_bond_angstrom": 2.241, "share_of_its_oxygens_on_Si": 0.71, "share_of_its_oxygens_on_Hf": 0.5}, "Mg": {"effective_coordination_number": 3.92, "oxygen_bond_angstrom": 1.981, "share_of_its_oxygens_on_Si": 0.71, "share_of_its_oxygens_on_Hf": 0.57}}, "Si_O_Si_bridges": 41, "oxygens_on_one_Si": 14, "O_O_bonds": 0}, "structure_from_the_learned_potentials": {"cell_angstrom": [10.5, 10.5, 29.0], "elements": "O O Si O Si O O O O O Si Si O O O O O O O Si O O Si O O O O O Si O O O O Si O Si O Si O O Si O O O Si O O O Si O Si Si Si Si Si O O O O O O O O O Si Si Si Si O Si O Si Hf O O O Hf Hf O O O O O O Hf Hf O O O O O O O O O O O O O O O Hf Hf O O Hf Hf O O Hf Hf O O O Hf O O Hf Hf Hf O Hf O O O O O Hf O O Hf Hf O Hf O O O O Hf Hf O O Hf Hf Ag O Mg Ag O O Ag O O Mg Ag Ag Ag", "tags": "0001001101111000001110110011010100000101011001001011111111001111100000001122122121212221211112212222221121111222212211221121211222112111121211121111111111111", "positions_angstrom": [[3.497, 2.172, 6.581], [4.709, 10.22, 8.908], [0.591, 2.062, 8.943], [7.45, 2.55, 9.753], [2.102, 1.363, 6.591], [1.678, 7.81, 5.483], [0.857, 2.046, 10.548], [4.386, 4.8, 13.247], [9.574, 1.588, 8.599], [8.663, 0.342, 10.76], [6.768, 3.989, 10.073], [9.128, 5.185, 11.845], [5.395, 3.805, 10.923], [1.025, 2.388, 5.926], [9.637, 4.157, 6.674], [4.038, 8.484, 6.135], [7.383, 0.137, 8.55], [5.687, 0.768, 6.741], [4.76, 8.501, 11.057], [4.159, 4.559, 11.682], [9.868, 6.214, 10.787], [10.448, 8.305, 9.216], [4.618, 1.009, 9.873], [7.765, 4.778, 11.044], [1.365, 6.654, 7.864], [8.922, 6.267, 8.294], [8.195, 8.17, 10.174], [2.361, 7.928, 10.161], [2.509, 8.99, 6.241], [9.692, 9.037, 12.36], [2.26, 10.498, 5.716], [2.851, 3.543, 11.597], [4.19, 7.248, 8.512], [8.236, 1.189, 9.418], [9.948, 6.637, 5.948], [6.011, 10.142, 7.882], [7.526, 5.428, 6.254], [3.936, 7.414, 10.145], [5.747, 3.474, 6.656], [3.141, 5.593, 17.945], [4.978, 2.168, 7.195], [8.678, 5.848, 13.281], [10.093, 4.002, 12.343], [4.911, 2.234, 8.838], [9.001, 5.64, 6.803], [5.705, 0.596, 11.0], [5.216, 6.1, 6.616], [1.629, 1.094, 8.14], [2.217, 2.063, 11.462], [0.963, 3.523, 8.303], [4.549, 5.501, 16.983], [9.326, 7.167, 9.587], [5.592, 9.692, 11.848], [2.042, 0.845, 14.499], [8.481, 9.294, 11.347], [3.958, 5.959, 10.841], [4.425, 4.072, 16.206], [1.943, 1.254, 12.855], [6.573, 4.87, 8.709], [2.074, 9.091, 7.794], [7.081, 9.196, 12.159], [3.213, 1.11, 10.614], [4.975, 10.154, 13.256], [2.661, 9.886, 14.779], [5.641, 0.007, 14.713], [6.244, 4.941, 7.102], [4.938, 7.596, 7.144], [1.471, 7.997, 8.789], [6.199, 8.6, 7.416], [1.042, 6.544, 6.265], [1.518, 5.007, 5.981], [0.704, 3.779, 6.7], [9.824, 9.537, 19.288], [4.482, 0.149, 19.94], [6.299, 6.589, 21.702], [9.799, 4.066, 21.512], [6.283, 4.054, 19.389], [8.048, 5.474, 21.994], [8.044, 9.353, 23.448], [8.052, 10.286, 19.9], [6.298, 4.065, 21.51], [7.867, 2.916, 19.243], [2.798, 6.588, 21.703], [0.537, 1.021, 15.116], [4.548, 5.475, 21.994], [1.047, 0.226, 21.98], [8.051, 6.914, 23.514], [6.082, 5.412, 17.732], [9.797, 1.346, 21.694], [9.791, 5.302, 17.75], [6.393, 0.193, 17.684], [3.111, 0.151, 17.437], [7.953, 5.445, 19.752], [4.546, 9.354, 23.452], [4.548, 6.913, 23.517], [9.42, 3.371, 15.498], [6.295, 9.317, 21.498], [4.546, 4.1, 23.463], [9.798, 6.591, 21.692], [4.546, 1.658, 23.508], [9.798, 9.32, 21.496], [6.299, 8.063, 23.084], [8.089, 6.506, 17.892], [9.234, 10.025, 17.406], [2.798, 9.315, 21.498], [7.527, 9.406, 16.583], [9.594, 3.886, 19.266], [1.297, 4.42, 15.215], [1.553, 8.09, 19.348], [1.047, 5.474, 21.993], [9.798, 8.062, 23.079], [1.049, 4.1, 23.465], [1.047, 1.658, 23.51], [4.252, 8.558, 18.359], [2.798, 8.063, 23.085], [2.797, 1.341, 21.692], [10.38, 2.579, 18.12], [3.596, 8.623, 16.426], [9.798, 2.807, 23.092], [6.298, 2.807, 23.09], [1.762, 7.683, 16.627], [0.686, 2.792, 16.297], [8.046, 4.1, 23.466], [8.172, 7.474, 16.097], [2.796, 4.064, 21.509], [1.128, 5.05, 19.706], [5.146, 1.368, 15.37], [4.546, 0.225, 21.978], [1.043, 6.913, 23.514], [6.297, 1.341, 21.696], [4.035, 1.952, 16.994], [2.796, 9.692, 19.304], [8.047, 1.658, 23.512], [2.98, 4.088, 19.312], [0.984, 0.117, 19.798], [7.043, 8.184, 18.289], [4.744, 2.865, 18.73], [1.046, 9.353, 23.45], [1.03, 6.629, 18.177], [8.047, 0.228, 21.979], [7.297, 10.478, 14.761], [4.579, 5.132, 19.993], [6.132, 9.654, 19.288], [2.798, 2.807, 23.088], [0.339, 9.307, 16.017], [9.678, 7.612, 18.661], [10.083, 4.664, 14.265], [8.21, 1.806, 15.149], [2.717, 2.152, 15.238], [5.415, 9.195, 15.653], [9.028, 8.043, 14.2], [4.417, 6.783, 16.033], [2.38, 2.931, 17.737], [3.172, 4.132, 14.7], [6.496, 5.464, 13.677], [9.581, 1.808, 12.696], [1.358, 9.252, 12.007]]}, "structure_after_r2SCAN": {"cell_angstrom": [10.5, 10.5, 29.0], "elements": "O O Si O Si O O O O O Si Si O O O O O O O Si O O Si O O O O O Si O O O O Si O Si O Si O O Si O O O Si O O O Si O Si Si Si Si Si O O O O O O O O O Si Si Si Si O Si O Si Hf O O O Hf Hf O O O O O O Hf Hf O O O O O O O O O O O O O O O Hf Hf O O Hf Hf O O Hf Hf O O O Hf O O Hf Hf Hf O Hf O O O O O Hf O O Hf Hf O Hf O O O O Hf Hf O O Hf Hf Ag O Mg Ag O O Ag O O Mg Ag Ag Ag", "tags": "0001001101111000001110110011010100000101011001001011111111001111100000001122122121212221211112212222221121111222212211221121211222112111121211121111111111111", "positions_angstrom": [[3.497, 2.172, 6.581], [4.709, 10.22, 8.908], [0.591, 2.062, 8.943], [7.46, 2.556, 9.756], [2.102, 1.363, 6.591], [1.678, 7.81, 5.483], [0.824, 2.076, 10.536], [4.308, 4.814, 13.184], [9.574, 1.588, 8.599], [8.653, 0.349, 10.768], [6.752, 3.981, 10.067], [9.048, 5.263, 11.837], [5.38, 3.782, 10.912], [1.025, 2.388, 5.926], [9.637, 4.157, 6.674], [4.038, 8.484, 6.135], [7.383, 0.137, 8.55], [5.687, 0.768, 6.741], [4.77, 8.511, 11.001], [4.141, 4.585, 11.609], [9.808, 6.25, 10.78], [10.448, 8.305, 9.216], [4.603, 1.017, 9.869], [7.713, 4.799, 11.046], [1.365, 6.654, 7.864], [8.922, 6.267, 8.294], [8.138, 8.199, 10.109], [2.348, 7.89, 10.14], [2.509, 8.99, 6.241], [9.629, 8.9, 12.269], [2.26, 10.498, 5.716], [2.8, 3.653, 11.43], [4.19, 7.248, 8.512], [8.236, 1.189, 9.418], [9.948, 6.637, 5.948], [6.011, 10.142, 7.882], [7.526, 5.428, 6.254], [3.909, 7.435, 10.124], [5.747, 3.474, 6.656], [2.843, 5.903, 17.706], [4.978, 2.168, 7.195], [8.544, 5.97, 13.241], [10.016, 4.108, 12.386], [4.911, 2.234, 8.838], [9.001, 5.64, 6.803], [5.721, 0.616, 10.965], [5.216, 6.1, 6.616], [1.629, 1.094, 8.14], [2.198, 2.159, 11.406], [0.963, 3.523, 8.303], [4.245, 5.826, 16.793], [9.305, 7.201, 9.57], [5.548, 9.708, 11.797], [1.855, 1.149, 14.461], [8.429, 9.294, 11.303], [4.02, 5.986, 10.806], [4.245, 4.356, 16.086], [1.86, 1.56, 12.859], [6.573, 4.87, 8.709], [2.074, 9.091, 7.794], [7.039, 9.227, 12.151], [3.218, 1.168, 10.639], [4.793, 10.183, 13.13], [2.436, 10.137, 14.643], [5.337, 0.282, 14.543], [6.244, 4.941, 7.102], [4.938, 7.596, 7.144], [1.471, 7.997, 8.789], [6.199, 8.6, 7.416], [1.042, 6.544, 6.265], [1.518, 5.007, 5.981], [0.704, 3.779, 6.7], [9.53, 10.035, 19.155], [4.109, 0.655, 19.751], [5.931, 7.137, 21.527], [9.431, 4.614, 21.338], [5.94, 4.544, 19.254], [7.681, 6.021, 21.82], [7.676, 9.9, 23.273], [7.705, 10.844, 19.721], [5.931, 4.612, 21.336], [7.561, 3.449, 19.046], [2.43, 7.136, 21.529], [0.337, 1.292, 15.045], [4.18, 6.022, 21.819], [0.679, 0.774, 21.805], [7.684, 7.462, 23.34], [5.755, 5.868, 17.574], [9.43, 1.893, 21.519], [9.363, 5.839, 17.572], [5.889, 0.801, 17.511], [2.804, 0.501, 17.247], [7.579, 5.985, 19.623], [4.178, 9.901, 23.277], [4.18, 7.461, 23.343], [9.245, 3.588, 15.502], [5.928, 9.865, 21.324], [4.178, 4.648, 23.289], [9.43, 7.139, 21.518], [4.178, 2.206, 23.334], [9.431, 9.868, 21.322], [5.931, 8.611, 22.91], [7.639, 7.012, 17.788], [8.883, 10.534, 17.28], [2.43, 9.862, 21.323], [7.174, 9.898, 16.469], [9.252, 4.43, 19.116], [1.134, 4.671, 15.194], [0.976, 8.728, 19.15], [0.679, 6.022, 21.818], [9.431, 8.609, 22.905], [0.681, 4.648, 23.29], [0.68, 2.205, 23.336], [3.766, 8.88, 18.281], [2.43, 8.611, 22.91], [2.429, 1.888, 21.518], [10.245, 3.166, 18.122], [3.299, 8.892, 16.349], [9.43, 3.355, 22.918], [5.93, 3.354, 22.916], [1.399, 8.053, 16.49], [0.555, 3.071, 16.282], [7.679, 4.647, 23.292], [7.77, 7.987, 16.002], [2.428, 4.612, 21.334], [0.788, 5.637, 19.522], [4.814, 1.683, 15.065], [4.178, 0.772, 21.804], [0.675, 7.46, 23.34], [5.93, 1.889, 21.522], [3.946, 2.225, 16.915], [2.423, 10.19, 19.123], [7.68, 2.206, 23.338], [2.649, 4.521, 19.135], [0.643, 0.692, 19.631], [6.599, 8.731, 18.155], [4.5, 3.308, 18.634], [0.679, 9.9, 23.276], [0.525, 7.141, 18.061], [7.68, 0.775, 21.804], [6.996, 10.818, 14.605], [4.214, 5.62, 19.818], [5.828, 10.251, 19.173], [2.43, 3.354, 22.914], [-0.068, 9.628, 15.928], [9.212, 8.114, 18.542], [9.925, 4.859, 14.264], [7.967, 2.129, 15.005], [2.5, 2.423, 15.246], [5.11, 9.582, 15.625], [8.748, 8.189, 14.149], [4.1, 7.095, 15.818], [2.228, 3.17, 17.673], [2.993, 4.313, 14.596], [6.392, 5.454, 13.605], [9.528, 1.918, 12.699], [0.945, 9.226, 13.289]]}, "run_times": ["melt and quench of 2 cells with the learned potential PET-MAD, 64 runs (157 atoms): 2,581 to 6,597 s each on 4 vCPUs (AMD EPYC, Intel Xeon).", "r²SCAN relaxation, 125 runs (157 atoms): 120 to 1,118 s each on 16 vCPUs (AMD EPYC, Intel Xeon).", "HSE06 single point, 4 runs (157 atoms): 373 to 488 s each on 16 vCPUs (AMD EPYC)."]}